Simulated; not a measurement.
{"formula": "YCu6O8", "space_group": "Fm-3m", "property": "electric field gradients and quadrupole couplings", "method": {"name": "r²SCAN", "program": "dft", "known_error": "In our tests on 74 crystals, none a known magnet or with a U, 83 quadrupole couplings lay typically 10% from the measured ones, but small ones can be far off, and in four salts with nearly degenerate d orbitals Fe's Mössbauer splittings were mostly 1.6 to 3 times too large."}, "notes": ["The gradients are for atoms at rest. Vzz is the tensor's principal value of largest size. A coupling is the size of eQVzz/h, for the isotope's tabulated quadrupole moment Q (Stone, IAEA, INDC(NDS)-0833, 2021).", "The remaining notes are on the crystal's structure and ground state.", "Without a U, r²SCAN can turn an insulating oxide or halide with moments into a metal.", "r²SCAN can give a metal moments that are too large, or that the real one lacks, and can choose the wrong order."], "caution": "Some of these results are doubtful; see the notes after them.", "values": {"sites": {"Y": {"Vzz_1e21_V_per_m2": -0.52, "asymmetry": 0.0}, "Cu": {"Vzz_1e21_V_per_m2": -0.96, "asymmetry": 0.09, "isotope": "63Cu", "quadrupole_coupling_size_MHz": 5.12, "highest_NQR_line_MHz": 2.56}, "O": {"Vzz_1e21_V_per_m2": -12.8, "asymmetry": 0.13, "isotope": "17O", "quadrupole_coupling_size_MHz": 7.92, "highest_NQR_line_MHz": 2.37}}}, "structure": {"cell": {"a": 9.224}, "sites": [["Y", "4a", 0, 0, 0], ["Cu", "24d", 0, 0.25, 0.25], ["O", "32f", 0.1444, 0.1444, 0.1444]], "relaxed_in": "r²SCAN", "starting_structure": "a calculated one, made by putting other elements into a structure from the Materials Project or the Crystallography Open Database and relaxing it with the learned potential PET-OMat"}, "ground_state": {"method": "r²SCAN", "program": "dft", "energy_above_hull_meV_per_atom": 57, "magnetic_order": "ferrimagnetic"}, "notes_on_the_results": {"notes": ["Among the atoms of Cu, Vzz lies along 6 different directions.", "By Löwdin's projections, Cu's d orbitals hold 9.30 electrons, and dxy + dx²−y² − (dxz + dyz)/2 − dz² is −0.20, with z along the axis of Vzz. These counts move charge from anions to cations, so they compare only between sites with like neighbours, and to about 0.03 electron. A positive imbalance makes Vzz more positive, but uneven p orbitals, which aren't counted, often outweigh it.", "At Y and O, a coarser mesh of k-points may change the gradient by up to a quarter, or by 0.04 × 10²¹ V/m² where it is small.", "The gradients are those of the magnetic state, whose order, uneven filling of the orbitals or slight distortion can give a site a gradient or an asymmetry that the structure's symmetry forbids. Where it makes a site's atoms differ, the largest is given. Vzz runs from −0.96 to −0.58 at Cu and from −12.8 to −10.6 at O. An NQR line leaves out the hyperfine field of that order, which would split it.", "The remaining notes are on the crystal's structure and ground state.", "In its magnetic order, a distortion strains the crystal by up to 0.5% and shifts atoms by up to 0.02 Å, which is averaged out in the structure that is given."]}, "run_times": {"this_property": ["r²SCAN single point with electric field gradients, 2 runs (15 atoms, spin-polarised): 25 s (448 k-points) and 36 s (1,024 k-points) on 16 vCPUs (AMD EPYC).", "r²SCAN single point (15 atoms, 8×8×8 k-mesh, spin-polarised): 32 s on 16 vCPUs (AMD EPYC).", "Together these used 25 vCPU-minutes."]}}